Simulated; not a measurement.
{"formula": "Mg2RhPt", "space_group": "Fm-3m", "property": "relaxed structure and formation energy", "method": {"name": "r²SCAN", "program": "our DFT code", "known_error": "On alloys and other crystals with few anions or none in our tests, it missed measured formation enthalpies by 0.05 eV per atom and volumes by 1.5% on average. Its competing phases and elements may have used any of our builds. Put on one zero, their energies agreed within 0.13 meV per atom in nine of ten, but about one magnetic run in fifty ended in another state."}, "notes": ["A learned potential took the relaxation's first steps, and DFT finished it. No distortion of lower symmetry was looked for, except any that an order of spins or orbitals brings, so the crystal may be unstable against one.", "The values with spin–orbit coupling rest on a further run, with no atom moved. All the others leave it out. In our tests on six compounds, our DFT code and VASP differed by 0.01 eV per atom on average in the coupling's effect on the formation energy.", "The hull is built from a list of measured and predicted phases of these elements, in the same method. Most of those were relaxed by a learned potential and then loosely by DFT, which in a few left the potential's cell as it was.", "In our tests the cohesive energies of 22 transition metals missed by 0.4 eV per atom on average, and a compound carries its elements' errors in proportion.", "The states at the Fermi level are averaged over about 0.1 eV.", "The formation energy is relative to hcp Mg, fcc Rh and fcc Pt.", "Our list of phases has no other structure of this formula, so none was compared.", "The relaxed crystal is itself among the listed phases, one from the Materials Project."], "values": {"formation_energy_eV_per_atom": -0.736, "energy_above_hull_meV_per_atom": 0, "cohesive_energy_eV_per_atom": 4.37, "band_gap_eV": 0.0, "states_at_fermi_level_per_eV_per_atom": 0.33, "unenhanced_sommerfeld_coefficient_mJ_per_K2_per_mol_of_atoms": 0.79, "density_g_per_cm3": 9.61, "volume_Å3_per_atom": 14.97, "magnetic_order": "none", "formation_energy_with_spin_orbit_eV_per_atom": -0.715, "band_gap_with_spin_orbit_eV": 0.0, "states_at_fermi_level_with_spin_orbit_per_eV_per_atom": 0.33, "dimensions_of_bonding": 3, "is_polar": false, "nearest_neighbours_Å": {"Mg–Pt": 2.69, "Mg–Rh": 2.69}, "neighbours": {"Mg": "4 Pt at 2.69 Å, 4 Rh at 2.69 Å and 6 Mg at 3.11 Å", "Rh": "8 Mg at 2.69 Å and 6 Pt at 3.11 Å", "Pt": "8 Mg at 2.69 Å and 6 Rh at 3.11 Å"}, "lowest_mixture_of_other_formulas": [{"formula": "Mg3Rh2Pt", "space_group": "P-3m1", "share_of_atoms": 0.5, "formation_energy_eV_per_atom": -0.649, "structure_is_by_analogy": true}, {"formula": "Mg3RhPt2", "space_group": "P-3m1", "share_of_atoms": 0.5, "formation_energy_eV_per_atom": -0.799, "structure_is_by_analogy": true}], "energy_above_that_mixture_meV_per_atom": -12}, "structure": {"cell": {"a": 6.21}, "sites": [["Mg", "8c", 0.25, 0.25, 0.25], ["Rh", "4a", 0, 0, 0], ["Pt", "4b", 0.5, 0.5, 0.5]], "relaxed_in": "r²SCAN", "before_relaxation": {"source": "a calculated one from the Open Quantum Materials Database", "space_group": "Fm-3m", "cell": {"a": 6.253}, "sites": [["Mg", "8c", 0.25, 0.25, 0.25], ["Rh", "4a", 0, 0, 0], ["Pt", "4b", 0.5, 0.5, 0.5]]}}, "notes_on_the_results": {"notes": ["No lower state came from starting with parallel spins."]}, "run_times": {"relaxation_and_ground_state": ["The learned potential PET-MAD, first guess at the structure, which DFT may not use (4 atoms): 10 s on 4 vCPUs (AMD EPYC).", "Our DFT code, r²SCAN single point, 4 runs (4 atoms): from 6 s (6×6×6 k-mesh, spin-polarised) to 7 s (8×8×8 k-mesh, spin-polarised, light settings) on 4 vCPUs, summing to 25 s.", "Our DFT code, r²SCAN relaxation, 2 runs (4 atoms, 4 steps): 6 s (9×9×9 k-mesh) and 14 s (15×15×15 k-mesh) on 4 vCPUs.", "Our DFT code, r²SCAN single point with band energies (4 atoms, 9×9×9 k-mesh, bands at 132 k-points): 9 s on 4 vCPUs (Intel Xeon).", "Our DFT code, r²SCAN single point with density of states (4 atoms, 13×13×13 k-mesh): 9 s on 4 vCPUs (AMD EPYC).", "Our DFT code, r²SCAN+SOC single point with density of states (4 atoms, 13×13×13 k-mesh): 9 s on 16 vCPUs (AMD EPYC).", "Together these used 7.3 vCPU-minutes."]}}